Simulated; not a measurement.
{"formula": "Ti7MoN8", "space_group": "Fm-3m", "property": "band gap", "method": {"name": "HSE06, without phonons or spin–orbit coupling", "program": "dft", "known_error": "In our tests HSE06 closed several narrow gaps, of up to 0.3 eV, and an optical one of 0.75 eV. A zero can also be false where the real crystal has a lower symmetry."}, "notes": ["The calculation keeps the crystal's symmetry, so it could miss a gap that needs orbitals or charges to order, or atoms to pair."], "values": {"band_gap_eV": 0.0}, "structure": {"cell": {"a": 8.484}, "sites": [["Ti", "4a", 0, 0, 0], ["Ti", "24d", 0, 0.25, 0.25], ["Mo", "4b", 0.5, 0.5, 0.5], ["N", "8c", 0.25, 0.25, 0.25], ["N", "24e", 0.2448, 0, 0]], "relaxed_in": "r²SCAN", "starting_structure": "an ordered model of a disordered alloy, made by putting other elements into a structure from the Materials Project or the Crystallography Open Database and relaxing it with the learned potential PET-OMat"}, "ground_state": {"method": "r²SCAN", "program": "dft", "energy_above_hull_meV_per_atom": 29, "band_gap_eV": 0.0, "magnetic_order": "none"}, "run_times": {"this_property": ["HSE06 single point with band energies (16 atoms, 5×5×5 k-mesh, bands at 3 k-points): 77 s on 16 vCPUs (AMD EPYC).", "HSE06 single point (16 atoms, 5×5×5 k-mesh): 29 s on 16 vCPUs (AMD EPYC).", "Together these used 28 vCPU-minutes."]}}